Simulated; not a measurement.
{"step": "CH3OH* → CH2OH* + H*", "face": "D0₂₃-ZrAl₃(110)", "about": "Part of a network of reactions for the thermal atomic layer deposition of ZrAl3 on itself. The slab was cut from the crystal at rev-vdW-DF2's lattice (a = 4.007, c = 17.296 Å), and is 8.6 Å thick, with its lowest 57% of atoms held and Al outermost. In rev-vdW-DF2 it had the lowest surface energy of 26 endings of 5 low-index faces that aren't polar, each in its smallest cell, at chemical potentials midway between those of the film's equilibria with its two neighbouring solids. In rev-vdW-DF2's tests of this slab with Cl, CO and an adatom, a finer k-mesh than the energies' moved an energy of adsorption by up to 0.03 eV (1.9%), a wider cell (where the site was the same) by 0.01 eV (0.7%), and more held layers by 0.05 eV (3.6%), where the percentages are of those energies' mean size. The film is taken to be this form of the crystal, though it may grow in another, or be amorphous.", "method": "Plane-wave PAW DFT in our DFT code. rev-vdW-DF2 made the structures and vibrations, from starts that learned potentials proposed, and r²SCAN+rVV10, optB88-vdW and RPBE are single points on those structures. optB88-vdW is close kin to rev-vdW-DF2, so their agreement shows little, and RPBE has no dispersion, so it binds large fragments too weakly. A star marks what is adsorbed. Each fragment is alone in its cell on a clean face, where a film that grows is crowded and rough. Energies are electronic, with no zero-point energy unless they say so. The slab is Al66Zr18, with its lowest 48 atoms held, in a cell of 1.47 nm² by 25 Å, with a dipole correction. Its k-mesh is 2×2 shifted for structures and 3×3 shifted for energies, which are extrapolated from a Gaussian smearing of 0.2 eV. Each energy had a search for lower electronic states. rev-vdW-DF2's also tested for a magnet, and the other methods have spin only where it found one. Wavenumbers are with the slab held still, so by the reduced mass the stretch of a bond to one of its atoms is too low, by up to about half where that atom is much the lighter. Reactants and products are each at their lowest found, and apart, from runs that aren't among those timed here. Free molecules and solids were relaxed in rev-vdW-DF2 too, in cells and meshes of their own, and each method has one cutoff for them and the slab. Atoms count as bonded within 1.22 times the sum of their covalent radii plus 0.1 Å, and hollows of different stacking aren't told apart.", "search": "The learned potential PET-MAD began 18 scans and 40 guesses with the bonds half made, and refined the lowest, which it also tried at 24 other places. Another learned potential climbed from 32 copies of the lowest tops. DFT tried 4 of the lowest paths, and a lower one may exist. Moves between sites and conformers are taken to be faster than the step. One calculator jumped between all these structures, which is the likely cause of any warning on its trajectory's energy.", "known_errors": ["Against 15 barriers of small molecules on Ru, Rh, Ir and NiAl, derived from measurements (three are those of functionals that match molecular beams, one of them RPBE), the mean absolute error was 0.41 eV (46% of the mean size) in rev-vdW-DF2, 0.50 (55%) in r²SCAN+rVV10, 0.35 (39%) in optB88-vdW and 0.16 (18%) in RPBE. On average rev-vdW-DF2 put the 7 from the gas 0.56 eV (77%) too low, the 5 splittings on the surface 0.29 eV (31%) too low and the 3 recombinations 0.28 eV (22%) too high. In rev-vdW-DF2, 29 differences between them of over 0.2 eV (0.87 on average) were 58% off, and 86% had the right sign. So rev-vdW-DF2 missed our pass mark (0.2 eV and 25%, with differences under 50% off and 85% right in sign). RPBE met it. Trends between faces are barely tested. No measured case had a halogen, a precursor or a large ligand, or was on Mo or a silicide.", "A random 162 steps were searched again on PET-MAD alone, about three times as hard and from another seed. In rev-vdW-DF2 its top was over 0.1 eV lower (about 14% of a typical barrier) in 24, and that much higher in 11. Only 10 of the lower ones were converged saddles that lead to the products, and those were at most 0.5 eV lower.", "As a test of the program alone, VASP made r²SCAN+rVV10 single points on the same structures for 1099 steps of smaller fragments without spin. Its barriers differed from our DFT code's by a mean 0.004 eV (0.6% of their mean size), and by at most 0.03."], "outcome": "The top is a saddle that was converged on DFT's forces, with a negative curvature along its mode. DFT relaxations from its two sides gave the structures before and after it. Those could stop at 0.05 eV/Å, so either may be a shelf and no true minimum.", "top_above_the_reactants_eV": {"rev-vdW-DF2": 1.6, "r²SCAN+rVV10": 1.67, "optB88-vdW": 1.65, "RPBE": 1.71, "range": "0.11 eV, 7% of their mean size (0.07 eV without RPBE)"}, "top_above_the_free_molecule_eV": {"rev-vdW-DF2": 0.81, "r²SCAN+rVV10": 0.8, "optB88-vdW": 0.85, "RPBE": 1.37, "range": "0.57 eV, 60% of their mean size (0.05 eV without RPBE)", "signs": "agree"}, "reaction_energy_eV": {"rev-vdW-DF2": -0.09, "r²SCAN+rVV10": -0.13, "optB88-vdW": -0.13, "RPBE": 0.04, "range": "0.17 eV, of values near zero (0.04 eV without RPBE)", "signs": "differ, but only by RPBE's"}, "rates": {"about": "By transition-state theory, at kT/h over the highest in free energy of the top and the two sides, with no tunnelling, diffusion or count of equivalent paths. Where two fragments meet, a constant is per site, and is to be multiplied by both coverages. The adsorbate's atoms vibrate harmonically on a rigid slab, with imaginary modes and those under 50 cm⁻¹ raised to that, which understates the entropy of what is loosely bound.", "°C": [200, 300, 400], "forward": {"rev-vdW-DF2_zero_point_change_to_the_top_eV": -0.18, "rev-vdW-DF2_prefactor_over_the_top_at_300_°C_per_s": "1.2e+12", "log10_rate_constant_per_s": {"rev-vdW-DF2": [-3.1, -0.4, 1.5], "r²SCAN+rVV10": [-3.8, -1.0, 0.9], "optB88-vdW": [-3.7, -0.9, 1.1], "RPBE": [-4.3, -1.4, 0.6], "range": [1.2, 1.0, 0.9], "range_without_RPBE": [0.7, 0.6, 0.6]}}, "backward": {"rev-vdW-DF2_zero_point_change_to_the_top_eV": -0.02, "rev-vdW-DF2_prefactor_over_the_top_at_300_°C_per_s": "1.1e+13", "log10_rate_constant_per_s": {"rev-vdW-DF2": [-4.8, -1.7, 0.5], "r²SCAN+rVV10": [-6.0, -2.7, -0.3], "optB88-vdW": [-5.8, -2.5, -0.1], "RPBE": [-4.6, -1.5, 0.7], "range": [1.4, 1.2, 1.0], "range_without_RPBE": [1.2, 1.0, 0.8]}}, "from_the_gas": {"about": "Of an ideal gas that is trapped at every collision, and then either leaves or takes this step, on 15 sites a nm².", "collisions_per_site_and_s_at_10_Pa": [14000.0, 13000.0, 12000.0], "log10_chance_per_collision": {"rev-vdW-DF2": [-11.4, -10.0, -9.0], "r²SCAN+rVV10": [-11.3, -10.0, -8.9], "optB88-vdW": [-11.8, -10.4, -9.3], "RPBE": [-17.4, -15.0, -13.2], "range": [6.1, 5.0, 4.3], "range_without_RPBE": [0.5, 0.4, 0.4]}}}, "in_rev-vdW-DF2": {"apart": {"CH3OH*": "O to 1 Al", "CH2OH*": "C to 1 Al; O to 1 Al", "H*": "H to 2 Al"}, "along_the_path": {"before": {"eV_against_the_top_on_the_structures_mesh": -1.56, "parting_C1–H2_Å": 1.1, "bonded": "O to 1 Al"}, "top": {"eV_against_the_top_on_the_structures_mesh": 0.0, "parting_C1–H2_Å": 1.51, "bonded": "C to 1 Al; H to 1 Al; O to 1 Al"}, "after": {"eV_against_the_top_on_the_structures_mesh": -1.47, "parting_C1–H2_Å": 2.47, "bonded": "C to 1 Al; H to 1 Al and 1 Zr; O to 1 Al"}}, "at_the_top": {"bonds_to_the_slab_Å": {"C1–Al(s)": [2.36], "H2–Al(s)": [1.74], "O5–Al(s)": [2.1]}, "own_bonds_Å": {"C1–H3": 1.1, "C1–H4": 1.1, "C1–O5": 1.46, "O5–H6": 0.99}, "bader_charge_e": -0.81, "bader_charges_e": {"C1": 0.09, "H2": -0.37, "H3": 0.06, "H4": 0.04, "O5": -1.18, "H6": 0.55}, "work_function_eV": {"clean": 4.21, "with_it": 3.91}, "largest_move_of_a_slab_atom_Å": 0.1, "wavenumbers_cm-1": "1291i 65 133 156 237 362 535 664 818 850 1060 1086 1307 1373 1508 2967 3045 3439", "structure_Å": "C1 0.00 0.00 2.08; H2 -0.33 0.61 0.74; H3 0.87 -0.46 2.57; H4 -0.39 0.83 2.67; O5 -0.99 -1.07 1.96; H6 -1.87 -0.64 1.84; Al(s) 1.18 0.11 0.04; Al(s) -0.87 -1.92 0.05"}}, "notes": ["No barrier was sought between the gas and its adsorbed state."], "run_times": ["a search for a fragment's poses with the learned potential PET-MAD (90 atoms): 232 s on 16 vCPUs (AMD EPYC).", "a search for a step's saddles with the learned potential PET-MAD (90 atoms): 1,073 s on 16 vCPUs (AMD EPYC).", "rev-vdW-DF2 search for a saddle and its ends in our DFT code, with the learned potential PET-MAD choosing the steps, 2 runs (90 atoms): 525 to 656 s each on 16 vCPUs (AMD EPYC).", "rev-vdW-DF2 relaxation of a slab in our DFT code (84 atoms): 34 s on 16 vCPUs (Intel Xeon).", "rev-vdW-DF2 single point on a slab in our DFT code, with a search for lower electronic states, 3 runs (84 to 90 atoms): 63 to 272 s each on 16 vCPUs (AMD EPYC, Intel Xeon).", "r²SCAN+rVV10 single point on a slab in our DFT code, with a search for lower electronic states, 2 runs (84 to 90 atoms): 99 to 237 s each on 16 vCPUs (AMD EPYC, Intel Xeon).", "optB88-vdW single point on a slab in our DFT code, with a search for lower electronic states, 2 runs (84 to 90 atoms): 36 to 56 s each on 16 vCPUs (AMD EPYC).", "RPBE single point on a slab in our DFT code, with a search for lower electronic states, 2 runs (84 to 90 atoms): 31 to 54 s each on 16 vCPUs (AMD EPYC, Intel Xeon).", "searches for saddles and their ends with a learned potential, and not DFT (90 atoms): 35 s on one shared H100.", "rev-vdW-DF2 force constants of an adsorbate by finite differences in our DFT code (90 atoms): 518 s on 16 vCPUs (AMD EPYC)."]}